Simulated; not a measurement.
{"formula": "Y3InO", "space_group": "Ama2", "property": "surface energy and work function", "of": {"face": "(0 1 1)", "terminations": ["Y, with In at 0.46 Å beneath it as cut", "Y, with In at 0.69 Å beneath it as cut"]}, "method": {"name": "r²SCAN+rVV10 on a slab", "program": "dft", "known_error": "In our r²SCAN tests, work functions were 0.2 eV too low on average and up to 0.7 (37 faces of 16 crystals), and five elements' mean surface energies within 21% of measurement; compounds' are untested."}, "notes": ["The surface stress is rough: in our test on one face of a metal, it went from 0.8 to 1.9 N/m with the mesh and the thickness.", "The cut breaks 16.0 Y–In (3.22 to 3.74 Å) and 10.7 Y–Y (3.50 to 3.62 Å) bonds per nm², for the two new faces together.", "The slab's two sides differ, so its energy and stress are their means, and any pair of numbers is in the order of the terminations.", "The slab is bare and stoichiometric. A learned potential (PET-OMat) chose its cut and starting positions, from which r²SCAN+rVV10 relaxed it, with its middle held. A reconstruction may have been missed, and no other thickness was tried."], "values": {"mean_surface_energy_J_per_m2": 1.21, "work_function_eV": [2.99, 3.18], "mean_tensile_surface_stress_averaged_over_directions_N_per_m": 0.6, "outer_atoms_move_out_from_slab_middle_A": [{"Y": 0.02}, {"Y": -0.09}]}, "structure": {"cell": {"a": 5.349, "b": 11.062, "c": 8.576}, "sites": [["Y", "4b", 0.25, 0.1056, 0], ["Y", "4b", 0.25, 0.1094, 0.4083], ["Y", "4b", 0.25, 0.3924, 0.1969], ["In", "4b", 0.25, 0.3185, 0.6857], ["O", "4a", 0, 0, 0.5474]], "relaxed_in": "r²SCAN+rVV10", "starting_structure": "a calculated one from the Alexandria database", "slab": {"atoms": 20, "thickness_A": 13.6, "surface_cell": {"a": 5.35, "b": 7.0, "gamma": 90.0}}}, "ground_state": {"method": "r²SCAN+rVV10", "program": "dft", "energy_above_hull_meV_per_atom": 39, "magnetic_order": "none"}, "notes_on_the_results": {"notes": ["Another cut of this face gives 1.24 J/m², as the mean of its two sides.", "The remaining notes are on the crystal's structure and ground state.", "The crystal lies 39 meV per atom above another structure of this formula, one built by analogy with a form of Pr₃InO, in space group Pm-3m."]}, "run_times": {"this_property": ["The learned potential PET-OMat, first guess at the structure, which DFT may not use (10 atoms): 8 s on 4 vCPUs (AMD EPYC).", "The learned potential PET-OMat, screening and relaxations of candidate slabs, 3 runs (at most 112 atoms): from 39 s (1 face) to 3.6 min (12 faces) on 16 vCPUs, summing to 5.1 min.", "r²SCAN+rVV10 relaxation in a fixed cell, 4 runs (cell with vacuum): from 58 s (20 atoms, 42 k-points, 5 steps) to 2.8 min (40 atoms, 21 k-points, 6 steps) on 16 vCPUs (Intel Xeon), summing to 6.6 min.", "r²SCAN+rVV10 single point, 8 runs: from 19 s (10 atoms, 880 k-points) to 63 s (30 atoms, 77 k-points, cell with vacuum) on 16 vCPUs, summing to 5.4 min.", "Together these used 4.6 vCPU-hours.", "These runs were for 4 cuts of its faces together."]}}